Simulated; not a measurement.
{"formula": "BaZr4S8", "space_group": "R-3m", "property": "optical response and colour of a metal", "method": {"name": "r²SCAN+rVV10", "program": "dft", "known_error": "In our tests on 21 metals, its reflectance near 633 nm missed the measured one by 4 percentage points in the median, but by 19 to 28 in copper, TiN and AuAl₂, and in an earlier test by 38 in VN."}, "notes": ["The spectrum is that of independent particles, without local fields or spin–orbit coupling. The free electrons' damping isn't calculated, but taken as 0.1 eV. The transitions between bands are smeared by 0.1 eV, and their lifetimes, which would smooth peaks and dips, are left out.", "A reflectance is a flat surface's at normal incidence, and the colour is that of its mirror reflection in daylight. They and ε are means over polarisations. The film is free-standing and has that mean ε, and the sunlight is AM1.5G. The sphere is far smaller than the wavelength, and a value for a range is a mean over photon energy.", "The lowest plasmon is taken as the first energy at which ε₁ rises through zero with an ε₂ under 2, or under 5 if that zero is sharp. The strongest peak of energy loss can lie far higher."], "values": {"unscreened_plasma_energy_of_free_electrons_eV": 2.68, "least_unscreened_plasma_energy_over_polarisations_eV": 0.7, "polarisation_of_plasmon_and_onset": "across c", "lowest_plasmon_eV": 1.34, "interband_onset_eV": null, "width_of_clear_window_above_plasmon_eV": 0.9, "reflectance_percent": {"450 nm": 35, "550 nm": 25, "633 nm": 17, "650 nm": 16}, "permittivity_at_633_nm": {"ε1": 5.9, "ε2": 0.21}, "interband_ε2": {"0.5 eV": 3.9, "0.75 eV": 0.7, "1 eV": 0.14, "1.25 eV": 0.02, "1.5 eV": 0.05, "2 eV": 0.12, "3 eV": 4.7, "5 eV": 4.1}, "colour_CIELAB": {"L*": 56, "a*": -5, "b*": -14, "C*": 15}, "sunlight_absorbed_by_an_opaque_piece_percent": 69, "daylight_through_a_10_nm_film_percent": 76, "width_of_hyperbolic_range_eV": 0.93, "absorption_of_a_small_sphere_in_water_um2_per_um3": {"400 to 700 nm": 8.1, "700 to 1350 nm": 13}, "mean_interband_ε2_from_800_to_2500_nm": 0.56}, "structure": {"cell": {"a": 7.285, "c": 22.595}, "sites": [["Ba", "3a", 0, 0, 0], ["Zr", "3b", 0, 0, 0.5], ["Zr", "9d", 0.5, 0, 0.5], ["S", "6c", 0, 0, 0.232], ["S", "18h", 0.1652, 0.8348, 0.5667]], "relaxed_in": "r²SCAN+rVV10", "starting_structure": "a calculated one from the Alexandria database"}, "ground_state": {"method": "r²SCAN+rVV10", "program": "dft", "energy_above_hull_meV_per_atom": 22, "magnetic_order": "none"}, "notes_on_the_results": {"notes": ["The free electrons' plasma energy is 2.68 eV (3.2 across c and 0.7 along c). The plasmon is given for light polarised across c, where the crystal conducts best. With the transitions between bands, the lowest plasmon lies at 1.34 eV, where that polarisation's ε₁ rises through zero and ε₂, with the free electrons' part, is 0.47. By axis, the lowest plasmons are: 1.34 eV across c and none under 8 eV (a zero at 0.28 eV is too damped) along c.", "Up to 8 eV, the mean ε₂ of the transitions between bands has local peaks of 8.6 at 2.7 eV and 9.1 at 6.2 eV. For light polarised across c, the ε₂ of the transitions between bands is already over 1 at 0.3 eV, the lowest energy that is looked at, so no onset is given. But it falls under 1 higher up. Counting only energies below 5 eV, it stays there longest from 0.75 eV, and that stretch ends at 2.24 eV. It stays under 1 from the plasmon up to 2.24 eV, which is a clear window of 0.90 eV.", "At 633 nm, depending on the polarisation, it reflects 16% across c and 20% along c, a contrast of 3 points by the unrounded values.", "Between 0.5 and 5 eV, a small sphere of it in water absorbs with its most prominent peak at 1.12 eV, where its cross-section for each volume is 99 μm² per μm³ and ε is −3.5 + 0.80i for the polarisation that absorbs most. The sphere's plasmon needs ε₁ near −3.5 and a small ε₂.", "From 0.36 eV to 1.29 eV the crystal is hyperbolic: ε₁ is negative for one polarisation and positive for another, and in both larger in size than ε₂. The loss matters least at 0.92 eV, where ε is −8.8 + 1.7i across c and 5.3 + 0.13i along c. Its lower end is set by the positive ε₁, and just beyond it ε is 1.8 + 1.9i along c. Its upper end is set by the negative ε₁, and just beyond it ε is −0.47 + 0.50i across c."]}, "run_times": {"this_property": ["r²SCAN+rVV10 single point with independent-particle optics (13 atoms, 196 k-points, 120 empty bands): 4.2 min on 16 vCPUs (AMD EPYC)."]}}